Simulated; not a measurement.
{"formula": "Rb2MgMnCl6", "space_group": "R-3m", "property": "band gap", "method": {"name": "HSE06, without phonons or spin–orbit coupling", "program": "dft"}, "notes": ["Whether the gap is direct is judged in the zone of the magnetic cell, which is twice as large as the crystal's primitive cell and folds its bands.", "Excitations within a partly filled d shell can absorb light far below this gap.", "The remaining notes are on the crystal's structure and ground state.", "r²SCAN+U+rVV10 can choose the wrong magnetic order, or give one to a crystal that really has none."], "values": {"band_gap_eV": 5.3, "gap_type": "direct", "least_direct_gap_eV": 5.3, "sizes_of_the_largest_moments_within_atomic_spheres_μB": {"Mn": 4.48}}, "structure": {"cell": {"a": 7.059, "c": 35.593}, "sites": [["Rb", "6c", 0, 0, 0.1256], ["Rb", "6c", 0, 0, 0.291], ["Mg", "6c", 0, 0, 0.4131], ["Mn", "3a", 0, 0, 0], ["Mn", "3b", 0, 0, 0.5], ["Cl", "18h", 0.1624, 0.8376, 0.4564], ["Cl", "18h", 0.167, 0.833, 0.0409]], "relaxed_in": "r²SCAN+U+rVV10 (U = 1.7 eV on Mn)", "starting_structure": "a calculated one from the Alexandria database"}, "ground_state": {"method": "r²SCAN+U+rVV10", "program": "dft", "energy_above_hull_meV_per_atom": 5, "band_gap_eV": 4.4, "magnetic_order": "antiferromagnetic"}, "notes_on_the_results": {"notes": ["The remaining notes are on the crystal's structure and ground state.", "The spins lie 7.1 Å or more apart and hardly couple, so they would be paramagnetic at all but the lowest temperatures."], "on_the_method": {"known_error": "We have no test on such salts of divalent manganese, and in our tests on ten ionic halides without moments, to which it gave 4 to 6 eV, HSE06 was 1.1 to 2.6 eV narrower than the measured band gap."}}, "run_times": {"this_property": ["HSE06 single point with band energies (40 atoms, 9 k-points, bands at 7 k-points, spin-polarised): 3.0 min on 32 vCPUs (Intel Xeon)."]}}